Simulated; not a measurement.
{"formula": "RbK3Cd2H8", "space_group": "P-3m1", "property": "Bader charges", "method": {"name": "r²SCAN, with Bader's analysis of the density", "program": "our DFT code", "known_error": "In our tests on over 100 crystals, our DFT code's and VASP's mean charges of an element differed by 0.01 e in the median, and by about 0.3 e at most, in perchlorates, where our DFT code's match a calculation with all the electrons."}, "notes": ["A Bader charge is not an oxidation state: in a salt it's usually smaller, and in an alloy it also counts how the atoms share the space.", "Our own script averages the atoms' charges, and gives any maximum of the density on a bond between two like atoms of a non-metal or metalloid to those atoms.", "The remaining notes are on the crystal's structure and ground state.", "The gap in r²SCAN is typically 20 to 30% too narrow, by our tests."], "values": {"mean_charges_e": {"Rb": 0.8, "K": 0.84, "Cd": 0.48, "H": -0.53}, "mean_basin_volumes_Å3": {"Rb": 30.4, "K": 24.1, "Cd": 27.1, "H": 15.1}}, "structure": {"cell": {"a": 6.066, "c": 9.179}, "sites": [["Rb", "1a", 0, 0, 0], ["K", "1b", 0, 0, 0.5], ["K", "2d", "1/3", "2/3", 0.2445], ["Cd", "2d", "1/3", "2/3", 0.7079], ["H", "2d", "1/3", "2/3", 0.513], ["H", "6i", 0.1696, 0.8304, 0.7724]], "relaxed_in": "r²SCAN", "starting_structure": "a calculated one from the Alexandria database"}, "ground_state": {"method": "r²SCAN", "program": "our DFT code", "energy_above_hull_meV_per_atom": 53, "magnetic_order": "none"}, "notes_on_the_results": {"notes": ["The basins leave out 5% of the cell, where the density is under 0.001 electrons per bohr³."]}, "run_times": {"this_property": ["Our DFT code, r²SCAN single point with Bader charges (14 atoms, 144 k-points): 19 s on 4 vCPUs (Intel Xeon)."]}}